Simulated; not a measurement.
{"material": "amorphous Ta₀.₇Si₀.₃O₂.₀₁N₀.₂₂ on GaN", "family": "amorphous insulators on GaN and silicon carbide", "design": {"channel": "GaN", "host": "Ta", "guest": "Si", "share": 0.3, "nitrogen": 0.1}, "what": "one periodic stack of amorphous Ta₀.₇Si₀.₃O₂.₀₁N₀.₂₂ and GaN(0001), with two interfaces", "formula": "Ga120Ta23H18N129O73Si10", "method": "Quenched from the melt with the learned potential PET-MAD, and partly relaxed in r²SCAN with the channel's inner planes held. The barriers use this stack's line-up, HSE06 edges for the channel, and dielectric-dependent PBE0 edges for the vibrating glass. The channel is two mirrored halves, whose backs are capped with hydrogen and face each other across a gap.", "check_against_measurements": {"summary": "Barriers for holes were compared with 18 photoemission values from three groups, mostly of simple oxides on GaN. A change of insulator within one group's values was 0.63 eV off, against 1.03 eV for predicting no change, but among the metal oxides alone it was hardly better than predicting no change. Barriers for electrons failed the same check (1.6 eV off, no better than no change), and oxynitrides, the interface's own dipole and the other properties are unchecked.", "properties": {"barrier for holes": {"bar": "missed, with an error in a change of 0.63 eV, where 0.5 was allowed and predicting no change gives 1.03", "least_change_taken_as_resolved": "0.65 eV"}}, "failed": {"barrier for electrons": "an error in a change of 1.63 eV, against a bar of 0.50 and 1.60 for predicting no change"}}, "known_limit": "Against 12 measured cases on GaN and SiC, ten of this method's conduction edges were within about 0.8 eV, as often high as low. MgO's was about 3 eV too low, and that of an oxide of Al and Ti 1.5 eV too high. So a change in the barrier for electrons between insulators was no better than predicting none.", "caveats": ["By our own rule, a cell is partly crystallised if its cations' strongest Bragg peak is over half a perfect crystal's. Glassy ones have 0.15 to 0.4 of it, and some lie between.", "The hybrid's gaps of these glasses can miss those of real films by about 2 eV either way. Silica's is 9.9 eV against a measured 8.9 (Afanas'ev and Stesmans, 2000), and MgO's barriers on GaN are 2.3 eV for holes and 0.1 for electrons, against a measured 1.2 and 2.8 (Supardan and colleagues, 2019)."], "against_photoemission": "This very pair wasn't compared. In the check's Ta₂O₅ on GaN, the insulator's conduction edge over the channel's valence edge is 0.78 eV above one group's measured value, and the barrier for holes is 0.44 eV above one group's measured value. Nitrogen moves the valence edge, and this design may miss by another amount.", "quench_ps": 13.8, "partly_crystallised": false, "strongest_bragg_peak_of_the_cations": 0.265, "barriers_ev": {"electrons": 1.516, "holes": 0.901}, "r2scan_gap_at_one_k_point_ev": 2.325, "largest_force_left_ev_angstrom": 0.115, "structure_from_learned_potential": {"lattice_angstrom": [[9.567, 5.524, 0.0], [-9.567, 5.524, 0.0], [0.0, 0.0, 46.457]], "sites_fractional": [["Ga", 0.9777, 0.4786, 0.605], ["Ga", 0.1655, 0.8278, 0.6046], ["Ga", 0.9986, 0.9983, 0.605], ["Ga", 0.1528, 0.322, 0.6043], ["Ga", 0.3312, 0.6623, 0.6061], ["Ga", 0.3402, 0.1663, 0.5976], ["Ga", 0.4989, 0.5016, 0.6016], ["Ga", 0.6694, 0.8325, 0.6033], ["Ga", 0.5208, 0.0055, 0.6033], ["Ga", 0.6615, 0.332, 0.6017], ["Ga", 0.8332, 0.6681, 0.6033], ["Ga", 0.8271, 0.1796, 0.6078], ["N", 0.1576, 0.6553, 0.5931], ["N", 0.3407, 0.9964, 0.5924], ["N", 0.1687, 0.162, 0.5909], ["N", 0.3243, 0.492, 0.5916], ["N", 0.4976, 0.8283, 0.5904], ["N", 0.4963, 0.3361, 0.5875], ["N", 0.6678, 0.6682, 0.5886], ["N", 0.8366, 0.0065, 0.5919], ["N", 0.6674, 0.1726, 0.5871], ["N", 0.8281, 0.5016, 0.5894], ["N", 0.0027, 0.8355, 0.5904], ["N", 0.9973, 0.3303, 0.5885], ["Ga", 0.165, 0.6636, 0.5495], ["Ga", 0.3348, 0.998, 0.5481], ["Ga", 0.1654, 0.1662, 0.5478], ["Ga", 0.3313, 0.4988, 0.5488], ["Ga", 0.4998, 0.8322, 0.5484], ["Ga", 0.5011, 0.3349, 0.5463], ["Ga", 0.6676, 0.6677, 0.5474], ["Ga", 0.834, 0.0024, 0.5494], ["Ga", 0.6679, 0.1674, 0.5469], ["Ga", 0.8332, 0.5004, 0.5478], ["Ga", 1.0, 0.8339, 0.5483], ["Ga", 0.9986, 0.3326, 0.5477], ["N", 0.0, 0.5, 0.5343], ["N", 0.1667, 0.8333, 0.5343], ["N", 0.0, 0.0, 0.5343], ["N", 0.1667, 0.3333, 0.5343], ["N", 0.3333, 0.6667, 0.5343], ["N", 0.3333, 0.1667, 0.5343], ["N", 0.5, 0.5, 0.5343], ["N", 0.6667, 0.8333, 0.5343], ["N", 0.5, 0.0, 0.5343], ["N", 0.6667, 0.3333, 0.5343], ["N", 0.8333, 0.6667, 0.5343], ["N", 0.8333, 0.1667, 0.5343], ["Ga", 0.0, 0.5, 0.4921], ["Ga", 0.1667, 0.8333, 0.4921], ["Ga", 0.0, 0.0, 0.4921], ["Ga", 0.1667, 0.3333, 0.4921], ["Ga", 0.3333, 0.6667, 0.4921], ["Ga", 0.3333, 0.1667, 0.4921], ["Ga", 0.5, 0.5, 0.4921], ["Ga", 0.6667, 0.8333, 0.4921], ["Ga", 0.5, 0.0, 0.4921], ["Ga", 0.6667, 0.3333, 0.4921], ["Ga", 0.8333, 0.6667, 0.4921], ["Ga", 0.8333, 0.1667, 0.4921], ["N", 0.1667, 0.6667, 0.4784], ["N", 0.3333, 1.0, 0.4784], ["N", 0.1667, 0.1667, 0.4784], ["N", 0.3333, 0.5, 0.4784], ["N", 0.5, 0.8333, 0.4784], ["N", 0.5, 0.3333, 0.4784], ["N", 0.6667, 0.6667, 0.4784], ["N", 0.8333, 1.0, 0.4784], ["N", 0.6667, 0.1667, 0.4784], ["N", 0.8333, 0.5, 0.4784], ["N", 0.0, 0.8333, 0.4784], ["N", 1.0, 0.3333, 0.4784], ["Ga", 0.1667, 0.6667, 0.4362], ["Ga", 0.3333, 1.0, 0.4362], ["Ga", 0.1667, 0.1667, 0.4362], ["Ga", 0.3333, 0.5, 0.4362], ["Ga", 0.5, 0.8333, 0.4362], ["Ga", 0.5, 0.3333, 0.4362], ["Ga", 0.6667, 0.6667, 0.4362], ["Ga", 0.8333, 1.0, 0.4362], ["Ga", 0.6667, 0.1667, 0.4362], ["Ga", 0.8333, 0.5, 0.4362], ["Ga", 0.0, 0.8333, 0.4362], ["Ga", 1.0, 0.3333, 0.4362], ["N", 0.0, 0.5, 0.4225], ["N", 0.1667, 0.8333, 0.4225], ["N", 0.0, 0.0, 0.4225], ["N", 0.1667, 0.3333, 0.4225], ["N", 0.3333, 0.6667, 0.4225], ["N", 0.3333, 0.1667, 0.4225], ["N", 0.5, 0.5, 0.4225], ["N", 0.6667, 0.8333, 0.4225], ["N", 0.5, 0.0, 0.4225], ["N", 0.6667, 0.3333, 0.4225], ["N", 0.8333, 0.6667, 0.4225], ["N", 0.8333, 0.1667, 0.4225], ["Ga", 0.0, 0.5, 0.3803], ["Ga", 0.1667, 0.8333, 0.3803], ["Ga", 0.0, 0.0, 0.3803], ["Ga", 0.1667, 0.3333, 0.3803], ["Ga", 0.3333, 0.6667, 0.3803], ["Ga", 0.3333, 0.1667, 0.3803], ["Ga", 0.5, 0.5, 0.3803], ["Ga", 0.6667, 0.8333, 0.3803], ["Ga", 0.5, 0.0, 0.3803], ["Ga", 0.6667, 0.3333, 0.3803], ["Ga", 0.8333, 0.6667, 0.3803], ["Ga", 0.8333, 0.1667, 0.3803], ["N", 0.1667, 0.6667, 0.3666], ["N", 0.3333, 1.0, 0.3666], ["N", 0.1667, 0.1667, 0.3666], ["N", 0.3333, 0.5, 0.3666], ["N", 0.5, 0.8333, 0.3666], ["N", 0.5, 0.3333, 0.3666], ["N", 0.6667, 0.6667, 0.3666], ["N", 0.8333, 1.0, 0.3666], ["N", 0.6667, 0.1667, 0.3666], ["N", 0.8333, 0.5, 0.3666], ["N", 0.0, 0.8333, 0.3666], ["N", 1.0, 0.3333, 0.3666], ["H", 0.3333, 1.0, 0.3446], ["H", 0.1667, 0.1667, 0.3446], ["H", 0.3333, 0.5, 0.3446], ["H", 0.5, 0.8333, 0.3446], ["H", 0.6667, 0.6667, 0.3446], ["H", 0.6667, 0.1667, 0.3446], ["H", 0.8333, 0.5, 0.3446], ["H", 0.0, 0.8333, 0.3446], ["H", 1.0, 0.3333, 0.3446], ["Ga", 0.9927, 0.4982, 0.0034], ["Ga", 0.1761, 0.8381, 0.0021], ["Ga", 0.9992, 0.0086, 0.0007], ["Ga", 0.1599, 0.3393, 0.9985], ["Ga", 0.3278, 0.6845, 0.0003], ["Ga", 0.3321, 0.1782, 0.0024], ["Ga", 0.4984, 0.5052, 0.9974], ["Ga", 0.6678, 0.8396, 0.0017], ["Ga", 0.4803, 0.9902, 0.0004], ["Ga", 0.6677, 0.3456, 0.9974], ["Ga", 0.836, 0.6754, 0.0018], ["Ga", 0.8263, 0.1666, 0.9988], ["N", 0.1574, 0.6636, 0.016], ["N", 0.3313, 0.0125, 0.0159], ["N", 0.1647, 0.1775, 0.0145], ["N", 0.3309, 0.5107, 0.0104], ["N", 0.5008, 0.8372, 0.0148], ["N", 0.5018, 0.3429, 0.0132], ["N", 0.6642, 0.6701, 0.0131], ["N", 0.8323, 0.0053, 0.0151], ["N", 0.6552, 0.1662, 0.0103], ["N", 0.8303, 0.505, 0.0153], ["N", 0.0078, 0.8433, 0.0136], ["N", 0.9922, 0.3311, 0.0146], ["Ga", 0.1656, 0.6658, 0.0572], ["Ga", 0.3336, 0.0019, 0.0571], ["Ga", 0.1661, 0.1681, 0.0561], ["Ga", 0.3331, 0.5011, 0.0544], ["Ga", 0.5004, 0.8337, 0.0565], ["Ga", 0.5015, 0.3353, 0.0554], ["Ga", 0.6657, 0.6664, 0.0556], ["Ga", 0.8337, 0.0013, 0.0563], ["Ga", 0.6654, 0.1671, 0.0544], ["Ga", 0.8326, 0.5001, 0.0565], ["Ga", 0.0015, 0.835, 0.0559], ["Ga", 0.9993, 0.3321, 0.0561], ["N", 0.0, 0.5, 0.0697], ["N", 0.1667, 0.8333, 0.0697], ["N", 0.0, 0.0, 0.0697], ["N", 0.1667, 0.3333, 0.0697], ["N", 0.3333, 0.6667, 0.0697], ["N", 0.3333, 0.1667, 0.0697], ["N", 0.5, 0.5, 0.0697], ["N", 0.6667, 0.8333, 0.0697], ["N", 0.5, 0.0, 0.0697], ["N", 0.6667, 0.3333, 0.0697], ["N", 0.8333, 0.6667, 0.0697], ["N", 0.8333, 0.1667, 0.0697], ["Ga", 0.0, 0.5, 0.1118], ["Ga", 0.1667, 0.8333, 0.1118], ["Ga", 0.0, 0.0, 0.1118], ["Ga", 0.1667, 0.3333, 0.1118], ["Ga", 0.3333, 0.6667, 0.1118], ["Ga", 0.3333, 0.1667, 0.1118], ["Ga", 0.5, 0.5, 0.1118], ["Ga", 0.6667, 0.8333, 0.1118], ["Ga", 0.5, 0.0, 0.1118], ["Ga", 0.6667, 0.3333, 0.1118], ["Ga", 0.8333, 0.6667, 0.1118], ["Ga", 0.8333, 0.1667, 0.1118], ["N", 0.1667, 0.6667, 0.1256], ["N", 0.3333, 1.0, 0.1256], ["N", 0.1667, 0.1667, 0.1256], ["N", 0.3333, 0.5, 0.1256], ["N", 0.5, 0.8333, 0.1256], ["N", 0.5, 0.3333, 0.1256], ["N", 0.6667, 0.6667, 0.1256], ["N", 0.8333, 1.0, 0.1256], ["N", 0.6667, 0.1667, 0.1256], ["N", 0.8333, 0.5, 0.1256], ["N", 0.0, 0.8333, 0.1256], ["N", 1.0, 0.3333, 0.1256], ["Ga", 0.1667, 0.6667, 0.1677], ["Ga", 0.3333, 1.0, 0.1677], ["Ga", 0.1667, 0.1667, 0.1677], ["Ga", 0.3333, 0.5, 0.1677], ["Ga", 0.5, 0.8333, 0.1677], ["Ga", 0.5, 0.3333, 0.1677], ["Ga", 0.6667, 0.6667, 0.1677], ["Ga", 0.8333, 1.0, 0.1677], ["Ga", 0.6667, 0.1667, 0.1677], ["Ga", 0.8333, 0.5, 0.1677], ["Ga", 0.0, 0.8333, 0.1677], ["Ga", 1.0, 0.3333, 0.1677], ["N", 0.0, 0.5, 0.1815], ["N", 0.1667, 0.8333, 0.1815], ["N", 0.0, 0.0, 0.1815], ["N", 0.1667, 0.3333, 0.1815], ["N", 0.3333, 0.6667, 0.1815], ["N", 0.3333, 0.1667, 0.1815], ["N", 0.5, 0.5, 0.1815], ["N", 0.6667, 0.8333, 0.1815], ["N", 0.5, 0.0, 0.1815], ["N", 0.6667, 0.3333, 0.1815], ["N", 0.8333, 0.6667, 0.1815], ["N", 0.8333, 0.1667, 0.1815], ["Ga", 0.0, 0.5, 0.2236], ["Ga", 0.1667, 0.8333, 0.2236], ["Ga", 0.0, 0.0, 0.2236], ["Ga", 0.1667, 0.3333, 0.2236], ["Ga", 0.3333, 0.6667, 0.2236], ["Ga", 0.3333, 0.1667, 0.2236], ["Ga", 0.5, 0.5, 0.2236], ["Ga", 0.6667, 0.8333, 0.2236], ["Ga", 0.5, 0.0, 0.2236], ["Ga", 0.6667, 0.3333, 0.2236], ["Ga", 0.8333, 0.6667, 0.2236], ["Ga", 0.8333, 0.1667, 0.2236], ["N", 0.1667, 0.6667, 0.2374], ["N", 0.3333, 1.0, 0.2374], ["N", 0.1667, 0.1667, 0.2374], ["N", 0.3333, 0.5, 0.2374], ["N", 0.5, 0.8333, 0.2374], ["N", 0.5, 0.3333, 0.2374], ["N", 0.6667, 0.6667, 0.2374], ["N", 0.8333, 1.0, 0.2374], ["N", 0.6667, 0.1667, 0.2374], ["N", 0.8333, 0.5, 0.2374], ["N", 0.0, 0.8333, 0.2374], ["N", 1.0, 0.3333, 0.2374], ["H", 0.3333, 1.0, 0.2594], ["H", 0.1667, 0.1667, 0.2594], ["H", 0.3333, 0.5, 0.2594], ["H", 0.5, 0.8333, 0.2594], ["H", 0.6667, 0.6667, 0.2594], ["H", 0.6667, 0.1667, 0.2594], ["H", 0.8333, 0.5, 0.2594], ["H", 0.0, 0.8333, 0.2594], ["H", 1.0, 0.3333, 0.2594], ["O", 0.8539, 0.3436, 0.6339], ["N", 0.625, 0.1679, 0.6895], ["O", 0.0671, 0.61, 0.7526], ["O", 0.3672, 0.6694, 0.6445], ["O", 0.4589, 0.7608, 0.8788], ["N", 0.7694, 0.5878, 0.9043], ["Ta", 0.3291, 0.1329, 0.7499], ["Ta", 0.5401, 0.0143, 0.8797], ["N", 0.3957, 0.2882, 0.7252], ["Ta", 0.0498, 0.8544, 0.6713], ["O", 0.3158, 0.4698, 0.6907], ["N", 0.8353, 0.1717, 0.9572], ["Ta", 0.2832, 0.5873, 0.8871], ["O", 0.1266, 0.263, 0.8031], ["N", 0.3168, 0.8374, 0.9731], ["N", 0.0806, 0.6755, 0.8172], ["O", 0.6169, 0.7096, 0.9186], ["Ta", 0.863, 0.5642, 0.9395], ["O", 0.6285, 0.0072, 0.7356], ["Ta", 0.974, 0.0974, 0.8227], ["O", 0.6921, 0.8225, 0.6433], ["O", 0.5382, 0.5208, 0.6396], ["O", 0.1954, 0.623, 0.6872], ["Si", 0.6088, 0.7915, 0.891], ["O", 0.6671, 0.1972, 0.886], ["Ta", 0.6115, 0.4099, 0.7283], ["O", 0.846, 0.7747, 0.6917], ["O", 0.8613, 0.4021, 0.914], ["O", 0.5393, 0.6985, 0.7641], ["O", 0.3981, 0.4963, 0.8972], ["Si", 0.0389, 0.6444, 0.8522], ["O", 0.1198, 0.4048, 0.9016], ["O", 0.4264, 0.0649, 0.8545], ["O", 0.1275, 0.3465, 0.959], ["O", 0.6889, 0.8821, 0.9629], ["O", 0.8287, 0.1361, 0.8192], ["O", 0.6019, 0.1544, 0.8087], ["O", 0.7957, 0.5751, 0.7352], ["O", 0.1599, 0.8335, 0.6439], ["O", 0.9279, 0.8433, 0.7438], ["Ta", 0.8797, 0.8136, 0.8784], ["Si", 0.5802, 0.1128, 0.723], ["O", 0.0999, 0.1884, 0.6917], ["O", 0.6195, 0.9386, 0.7895], ["O", 0.9773, 0.4807, 0.9633], ["Ta", 0.165, 0.0938, 0.9386], ["O", 0.5508, 0.3524, 0.9028], ["Si", 0.6604, 0.0486, 0.8145], ["O", 0.8431, 0.6734, 0.6429], ["O", 0.0927, 0.2436, 0.8562], ["O", 0.6236, 0.3595, 0.8463], ["O", 0.0507, 0.2405, 0.6381], ["O", 0.6388, 0.2646, 0.7415], ["Ta", 0.7171, 0.3259, 0.6676], ["Ta", 0.4811, 0.2081, 0.8275], ["O", 0.0221, 0.7149, 0.7047], ["O", 0.1698, 0.9863, 0.6937], ["Ta", 0.2734, 0.3729, 0.8276], ["Ta", 0.73, 0.4012, 0.8836], ["O", 0.4175, 0.4961, 0.8033], ["Ta", 0.9764, 0.339, 0.9383], ["O", 0.3432, 0.8043, 0.7807], ["O", 0.1643, 0.6527, 0.8726], ["O", 0.014, 0.9943, 0.6475], ["O", 0.3135, 0.1879, 0.963], ["O", 0.1902, 0.9485, 0.9292], ["O", 0.5459, 0.8819, 0.6791], ["Si", 0.033, 0.9625, 0.7652], ["O", 0.3144, 0.4504, 0.7519], ["O", 0.6, 0.9698, 0.845], ["O", 0.8381, 0.0606, 0.672], ["O", 0.5685, 0.4836, 0.7616], ["O", 0.5841, 0.2778, 0.6374], ["N", 0.6554, 0.4549, 0.6868], ["O", 0.3442, 0.2619, 0.8405], ["O", 0.9096, 0.9129, 0.9116], ["N", 0.9948, 0.0322, 0.9601], ["O", 0.1567, 0.9172, 0.7716], ["Si", 0.6825, 0.9519, 0.6593], ["O", 0.0588, 0.6857, 0.9292], ["O", 0.8923, 0.5008, 0.8592], ["O", 0.8946, 0.4317, 0.691], ["O", 0.8615, 0.6999, 0.9631], ["O", 0.2688, 0.5123, 0.8487], ["Ta", 0.2276, 0.3374, 0.7174], ["O", 0.5621, 0.6599, 0.6922], ["Ta", 0.2529, 0.8085, 0.9335], ["Ta", 0.5463, 0.5089, 0.9194], ["O", 0.0114, 0.7658, 0.8661], ["O", 0.4055, 0.9398, 0.9093], ["O", 0.9459, 0.9698, 0.854], ["O", 0.6603, 0.0404, 0.6333], ["O", 0.0864, 0.3917, 0.724], ["Ta", 0.0521, 0.5361, 0.7127], ["O", 0.1419, 0.1111, 0.7487], ["O", 0.289, 0.6598, 0.9251], ["O", 0.6752, 0.9544, 0.9019], ["O", 0.4961, 0.4909, 0.9576], ["N", 0.9569, 0.9786, 0.7938], ["Ta", 0.1523, 0.7432, 0.7816], ["O", 0.1851, 0.1984, 0.9048], ["O", 0.3982, 0.1929, 0.7873], ["O", 0.3938, 0.7471, 0.7239], ["O", 0.4135, 0.0317, 0.7344], ["Si", 0.8921, 0.7229, 0.7207], ["Ta", 0.4017, 0.6847, 0.6844], ["Ta", 0.6719, 0.6205, 0.6669], ["O", 0.9364, 0.1718, 0.9082], ["Si", 0.4581, 0.5316, 0.7695], ["O", 0.7088, 0.4153, 0.9602], ["Ta", 0.5004, 0.8418, 0.7568], ["Si", 0.0032, 0.1272, 0.6637], ["O", 0.6937, 0.7586, 0.8663], ["Ta", 0.8255, 0.0044, 0.9384], ["Si", 0.0839, 0.2484, 0.8905]]}, "structure_after_r2scan": {"lattice_angstrom": [[9.567, 5.524, 0.0], [-9.567, 5.524, 0.0], [0.0, 0.0, 46.457]], "sites_fractional": [["Ga", 0.98, 0.4788, 0.6047], ["Ga", 0.1665, 0.8256, 0.6045], ["Ga", 0.0, 0.9956, 0.6053], ["Ga", 0.1526, 0.3188, 0.6043], ["Ga", 0.3331, 0.6612, 0.6062], ["Ga", 0.3425, 0.1653, 0.5987], ["Ga", 0.5002, 0.4996, 0.6017], ["Ga", 0.6708, 0.8311, 0.6033], ["Ga", 0.5227, 0.0051, 0.604], ["Ga", 0.6644, 0.3279, 0.6027], ["Ga", 0.8345, 0.6669, 0.6028], ["Ga", 0.8308, 0.1775, 0.6079], ["N", 0.1601, 0.6542, 0.5927], ["N", 0.3418, 0.9952, 0.5926], ["N", 0.1704, 0.16, 0.5912], ["N", 0.3255, 0.4902, 0.5918], ["N", 0.4999, 0.8283, 0.5907], ["N", 0.4996, 0.3342, 0.5881], ["N", 0.6686, 0.6669, 0.5886], ["N", 0.8382, 0.0043, 0.5919], ["N", 0.6702, 0.1696, 0.5873], ["N", 0.8285, 0.4998, 0.5894], ["N", 0.0042, 0.834, 0.5902], ["N", 0.9991, 0.3294, 0.5884], ["Ga", 0.1652, 0.6634, 0.5495], ["Ga", 0.335, 0.998, 0.5483], ["Ga", 0.1659, 0.1659, 0.5481], ["Ga", 0.3313, 0.4985, 0.5489], ["Ga", 0.5, 0.8325, 0.5485], ["Ga", 0.5014, 0.3346, 0.5468], ["Ga", 0.6676, 0.6676, 0.5474], ["Ga", 0.8343, 0.0022, 0.5495], ["Ga", 0.6681, 0.1672, 0.5471], ["Ga", 0.833, 0.5, 0.5479], ["Ga", 0.0002, 0.8338, 0.5483], ["Ga", 0.9988, 0.3325, 0.5477], ["N", 0.0, 0.5, 0.5343], ["N", 0.1667, 0.8333, 0.5343], ["N", 0.0, 0.0, 0.5343], ["N", 0.1667, 0.3333, 0.5343], ["N", 0.3333, 0.6667, 0.5343], ["N", 0.3333, 0.1667, 0.5343], ["N", 0.5, 0.5, 0.5343], ["N", 0.6667, 0.8333, 0.5343], ["N", 0.5, 0.0, 0.5343], ["N", 0.6667, 0.3333, 0.5343], ["N", 0.8333, 0.6667, 0.5343], ["N", 0.8333, 0.1667, 0.5343], ["Ga", 0.0, 0.5, 0.4921], ["Ga", 0.1667, 0.8333, 0.4921], ["Ga", 0.0, 0.0, 0.4921], ["Ga", 0.1667, 0.3333, 0.4921], ["Ga", 0.3333, 0.6667, 0.4921], ["Ga", 0.3333, 0.1667, 0.4921], ["Ga", 0.5, 0.5, 0.4921], ["Ga", 0.6667, 0.8333, 0.4921], ["Ga", 0.5, 0.0, 0.4921], ["Ga", 0.6667, 0.3333, 0.4921], ["Ga", 0.8333, 0.6667, 0.4921], ["Ga", 0.8333, 0.1667, 0.4921], ["N", 0.1667, 0.6667, 0.4784], ["N", 0.3333, 1.0, 0.4784], ["N", 0.1667, 0.1667, 0.4784], ["N", 0.3333, 0.5, 0.4784], ["N", 0.5, 0.8333, 0.4784], ["N", 0.5, 0.3333, 0.4784], ["N", 0.6667, 0.6667, 0.4784], ["N", 0.8333, 1.0, 0.4784], ["N", 0.6667, 0.1667, 0.4784], ["N", 0.8333, 0.5, 0.4784], ["N", 0.0, 0.8333, 0.4784], ["N", 1.0, 0.3333, 0.4784], ["Ga", 0.1667, 0.6667, 0.4362], ["Ga", 0.3333, 1.0, 0.4362], ["Ga", 0.1667, 0.1667, 0.4362], ["Ga", 0.3333, 0.5, 0.4362], ["Ga", 0.5, 0.8333, 0.4362], ["Ga", 0.5, 0.3333, 0.4362], ["Ga", 0.6667, 0.6667, 0.4362], ["Ga", 0.8333, 1.0, 0.4362], ["Ga", 0.6667, 0.1667, 0.4362], ["Ga", 0.8333, 0.5, 0.4362], ["Ga", 0.0, 0.8333, 0.4362], ["Ga", 1.0, 0.3333, 0.4362], ["N", 0.0, 0.5, 0.4225], ["N", 0.1667, 0.8333, 0.4225], ["N", 0.0, 0.0, 0.4225], ["N", 0.1667, 0.3333, 0.4225], ["N", 0.3333, 0.6667, 0.4225], ["N", 0.3333, 0.1667, 0.4225], ["N", 0.5, 0.5, 0.4225], ["N", 0.6667, 0.8333, 0.4225], ["N", 0.5, 0.0, 0.4225], ["N", 0.6667, 0.3333, 0.4225], ["N", 0.8333, 0.6667, 0.4225], ["N", 0.8333, 0.1667, 0.4225], ["Ga", 0.0, 0.5, 0.3803], ["Ga", 0.1667, 0.8333, 0.3803], ["Ga", 0.0, 0.0, 0.3803], ["Ga", 0.1667, 0.3333, 0.3803], ["Ga", 0.3333, 0.6667, 0.3803], ["Ga", 0.3333, 0.1667, 0.3803], ["Ga", 0.5, 0.5, 0.3803], ["Ga", 0.6667, 0.8333, 0.3803], ["Ga", 0.5, 0.0, 0.3803], ["Ga", 0.6667, 0.3333, 0.3803], ["Ga", 0.8333, 0.6667, 0.3803], ["Ga", 0.8333, 0.1667, 0.3803], ["N", 0.1667, 0.6667, 0.3666], ["N", 0.3333, 1.0, 0.3666], ["N", 0.1667, 0.1667, 0.3666], ["N", 0.3333, 0.5, 0.3666], ["N", 0.5, 0.8333, 0.3666], ["N", 0.5, 0.3333, 0.3666], ["N", 0.6667, 0.6667, 0.3666], ["N", 0.8333, 1.0, 0.3666], ["N", 0.6667, 0.1667, 0.3666], ["N", 0.8333, 0.5, 0.3666], ["N", 0.0, 0.8333, 0.3666], ["N", 1.0, 0.3333, 0.3666], ["H", 0.3333, 1.0, 0.3446], ["H", 0.1667, 0.1667, 0.3446], ["H", 0.3333, 0.5, 0.3446], ["H", 0.5, 0.8333, 0.3446], ["H", 0.6667, 0.6667, 0.3446], ["H", 0.6667, 0.1667, 0.3446], ["H", 0.8333, 0.5, 0.3446], ["H", 0.0, 0.8333, 0.3446], ["H", 1.0, 0.3333, 0.3446], ["Ga", 0.9932, 0.4938, 0.0035], ["Ga", 0.1775, 0.8349, 0.0016], ["Ga", 0.0017, 0.006, 0.0005], ["Ga", 0.1627, 0.3375, 0.9989], ["Ga", 0.33, 0.6824, 0.0], ["Ga", 0.3314, 0.172, 0.0014], ["Ga", 0.4994, 0.5021, 0.9974], ["Ga", 0.6696, 0.8373, 0.0014], ["Ga", 0.4825, 0.9881, 0.9998], ["Ga", 0.6684, 0.3431, 0.9969], ["Ga", 0.8386, 0.6729, 0.0014], ["Ga", 0.8289, 0.1637, 0.9983], ["N", 0.1584, 0.6606, 0.0158], ["N", 0.3327, 0.0083, 0.0158], ["N", 0.167, 0.1753, 0.0143], ["N", 0.3333, 0.5094, 0.0107], ["N", 0.503, 0.8355, 0.0148], ["N", 0.5008, 0.3378, 0.0128], ["N", 0.6664, 0.6676, 0.0129], ["N", 0.8344, 0.003, 0.0149], ["N", 0.658, 0.1649, 0.0099], ["N", 0.8309, 0.502, 0.0151], ["N", 0.0094, 0.8407, 0.0136], ["N", 0.9939, 0.3278, 0.0148], ["Ga", 0.1655, 0.6656, 0.057], ["Ga", 0.3336, 0.0016, 0.0569], ["Ga", 0.1665, 0.1679, 0.0558], ["Ga", 0.3334, 0.5013, 0.0545], ["Ga", 0.5007, 0.8337, 0.0564], ["Ga", 0.5009, 0.3342, 0.055], ["Ga", 0.6661, 0.6662, 0.0554], ["Ga", 0.8339, 0.0012, 0.0561], ["Ga", 0.6655, 0.1668, 0.0541], ["Ga", 0.8324, 0.4998, 0.0563], ["Ga", 0.0018, 0.8348, 0.0557], ["Ga", 0.9993, 0.3316, 0.0561], ["N", 0.0, 0.5, 0.0697], ["N", 0.1667, 0.8333, 0.0697], ["N", 0.0, 0.0, 0.0697], ["N", 0.1667, 0.3333, 0.0697], ["N", 0.3333, 0.6667, 0.0697], ["N", 0.3333, 0.1667, 0.0697], ["N", 0.5, 0.5, 0.0697], ["N", 0.6667, 0.8333, 0.0697], ["N", 0.5, 0.0, 0.0697], ["N", 0.6667, 0.3333, 0.0697], ["N", 0.8333, 0.6667, 0.0697], ["N", 0.8333, 0.1667, 0.0697], ["Ga", 0.0, 0.5, 0.1118], ["Ga", 0.1667, 0.8333, 0.1118], ["Ga", 0.0, 0.0, 0.1118], ["Ga", 0.1667, 0.3333, 0.1118], ["Ga", 0.3333, 0.6667, 0.1118], ["Ga", 0.3333, 0.1667, 0.1118], ["Ga", 0.5, 0.5, 0.1118], ["Ga", 0.6667, 0.8333, 0.1118], ["Ga", 0.5, 0.0, 0.1118], ["Ga", 0.6667, 0.3333, 0.1118], ["Ga", 0.8333, 0.6667, 0.1118], ["Ga", 0.8333, 0.1667, 0.1118], ["N", 0.1667, 0.6667, 0.1256], ["N", 0.3333, 1.0, 0.1256], ["N", 0.1667, 0.1667, 0.1256], ["N", 0.3333, 0.5, 0.1256], ["N", 0.5, 0.8333, 0.1256], ["N", 0.5, 0.3333, 0.1256], ["N", 0.6667, 0.6667, 0.1256], ["N", 0.8333, 1.0, 0.1256], ["N", 0.6667, 0.1667, 0.1256], ["N", 0.8333, 0.5, 0.1256], ["N", 0.0, 0.8333, 0.1256], ["N", 1.0, 0.3333, 0.1256], ["Ga", 0.1667, 0.6667, 0.1677], ["Ga", 0.3333, 1.0, 0.1677], ["Ga", 0.1667, 0.1667, 0.1677], ["Ga", 0.3333, 0.5, 0.1677], ["Ga", 0.5, 0.8333, 0.1677], ["Ga", 0.5, 0.3333, 0.1677], ["Ga", 0.6667, 0.6667, 0.1677], ["Ga", 0.8333, 1.0, 0.1677], ["Ga", 0.6667, 0.1667, 0.1677], ["Ga", 0.8333, 0.5, 0.1677], ["Ga", 0.0, 0.8333, 0.1677], ["Ga", 1.0, 0.3333, 0.1677], ["N", 0.0, 0.5, 0.1815], ["N", 0.1667, 0.8333, 0.1815], ["N", 0.0, 0.0, 0.1815], ["N", 0.1667, 0.3333, 0.1815], ["N", 0.3333, 0.6667, 0.1815], ["N", 0.3333, 0.1667, 0.1815], ["N", 0.5, 0.5, 0.1815], ["N", 0.6667, 0.8333, 0.1815], ["N", 0.5, 0.0, 0.1815], ["N", 0.6667, 0.3333, 0.1815], ["N", 0.8333, 0.6667, 0.1815], ["N", 0.8333, 0.1667, 0.1815], ["Ga", 0.0, 0.5, 0.2236], ["Ga", 0.1667, 0.8333, 0.2236], ["Ga", 0.0, 0.0, 0.2236], ["Ga", 0.1667, 0.3333, 0.2236], ["Ga", 0.3333, 0.6667, 0.2236], ["Ga", 0.3333, 0.1667, 0.2236], ["Ga", 0.5, 0.5, 0.2236], ["Ga", 0.6667, 0.8333, 0.2236], ["Ga", 0.5, 0.0, 0.2236], ["Ga", 0.6667, 0.3333, 0.2236], ["Ga", 0.8333, 0.6667, 0.2236], ["Ga", 0.8333, 0.1667, 0.2236], ["N", 0.1667, 0.6667, 0.2374], ["N", 0.3333, 1.0, 0.2374], ["N", 0.1667, 0.1667, 0.2374], ["N", 0.3333, 0.5, 0.2374], ["N", 0.5, 0.8333, 0.2374], ["N", 0.5, 0.3333, 0.2374], ["N", 0.6667, 0.6667, 0.2374], ["N", 0.8333, 1.0, 0.2374], ["N", 0.6667, 0.1667, 0.2374], ["N", 0.8333, 0.5, 0.2374], ["N", 0.0, 0.8333, 0.2374], ["N", 1.0, 0.3333, 0.2374], ["H", 0.3333, 1.0, 0.2594], ["H", 0.1667, 0.1667, 0.2594], ["H", 0.3333, 0.5, 0.2594], ["H", 0.5, 0.8333, 0.2594], ["H", 0.6667, 0.6667, 0.2594], ["H", 0.6667, 0.1667, 0.2594], ["H", 0.8333, 0.5, 0.2594], ["H", 0.0, 0.8333, 0.2594], ["H", 1.0, 0.3333, 0.2594], ["O", 0.8532, 0.3447, 0.6332], ["N", 0.6233, 0.1918, 0.6973], ["O", 0.0721, 0.5895, 0.7524], ["O", 0.3716, 0.6682, 0.6444], ["O", 0.4733, 0.7473, 0.8794], ["N", 0.7794, 0.5737, 0.9039], ["Ta", 0.3337, 0.1155, 0.7508], ["Ta", 0.5511, 0.0004, 0.8794], ["N", 0.3937, 0.2655, 0.7237], ["Ta", 0.0484, 0.8402, 0.6718], ["O", 0.3264, 0.464, 0.6896], ["N", 0.842, 0.1596, 0.9569], ["Ta", 0.2967, 0.5744, 0.8873], ["O", 0.1416, 0.2451, 0.8029], ["N", 0.3208, 0.8331, 0.973], ["N", 0.0917, 0.6522, 0.8173], ["O", 0.6324, 0.6969, 0.9189], ["Ta", 0.8713, 0.5534, 0.9393], ["O", 0.6287, 0.9919, 0.7361], ["Ta", 0.9845, 0.0837, 0.8216], ["O", 0.6928, 0.8194, 0.6432], ["O", 0.5408, 0.5155, 0.6396], ["O", 0.2023, 0.6122, 0.6882], ["Si", 0.6238, 0.7779, 0.8911], ["O", 0.6789, 0.1826, 0.8859], ["Ta", 0.6091, 0.3726, 0.7256], ["O", 0.8469, 0.7554, 0.6939], ["O", 0.8669, 0.3882, 0.9143], ["O", 0.5522, 0.6781, 0.7639], ["O", 0.4103, 0.4849, 0.8983], ["Si", 0.0501, 0.6278, 0.8524], ["O", 0.1296, 0.3935, 0.9016], ["O", 0.4341, 0.0463, 0.855], ["O", 0.1339, 0.3418, 0.9597], ["O", 0.6905, 0.8731, 0.9625], ["O", 0.84, 0.1248, 0.8188], ["O", 0.6062, 0.133, 0.8088], ["O", 0.8004, 0.5347, 0.7327], ["O", 0.1558, 0.8206, 0.6436], ["O", 0.9322, 0.8014, 0.7468], ["Ta", 0.8973, 0.8056, 0.878], ["Si", 0.5699, 0.0924, 0.7271], ["O", 0.1079, 0.18, 0.6902], ["O", 0.6332, 0.9222, 0.7896], ["O", 0.9725, 0.4615, 0.9639], ["Ta", 0.159, 0.0633, 0.9359], ["O", 0.5597, 0.3384, 0.9029], ["Si", 0.6717, 0.033, 0.8145], ["O", 0.8454, 0.674, 0.6425], ["O", 0.101, 0.2318, 0.8561], ["O", 0.6338, 0.3428, 0.846], ["O", 0.0405, 0.2267, 0.6373], ["O", 0.6042, 0.2261, 0.7494], ["Ta", 0.7176, 0.3199, 0.6681], ["Ta", 0.4883, 0.1897, 0.8278], ["O", 0.0261, 0.6965, 0.7036], ["O", 0.1709, 0.973, 0.6933], ["Ta", 0.2871, 0.3565, 0.8278], ["Ta", 0.7386, 0.3872, 0.8832], ["O", 0.43, 0.4712, 0.802], ["Ta", 0.9842, 0.3288, 0.9379], ["O", 0.3534, 0.7767, 0.7816], ["O", 0.1773, 0.6402, 0.8728], ["O", 0.0121, 0.9837, 0.6477], ["O", 0.3011, 0.1509, 0.9622], ["O", 0.196, 0.9276, 0.9242], ["O", 0.5477, 0.882, 0.6796], ["Si", 0.0377, 0.9317, 0.7664], ["O", 0.3229, 0.4358, 0.7508], ["O", 0.613, 0.9541, 0.8451], ["O", 0.8393, 0.0522, 0.6733], ["O", 0.5749, 0.461, 0.7577], ["O", 0.5812, 0.258, 0.6379], ["N", 0.6617, 0.4492, 0.6847], ["O", 0.3564, 0.2485, 0.8427], ["O", 0.938, 0.9128, 0.9109], ["N", 0.9962, 0.0144, 0.96], ["O", 0.1619, 0.8923, 0.7749], ["Si", 0.6845, 0.9476, 0.6597], ["O", 0.0685, 0.6677, 0.9303], ["O", 0.904, 0.485, 0.8597], ["O", 0.9018, 0.415, 0.6891], ["O", 0.8722, 0.6904, 0.9629], ["O", 0.2879, 0.4997, 0.849], ["Ta", 0.2389, 0.3288, 0.7156], ["O", 0.5705, 0.6603, 0.6918], ["Ta", 0.2635, 0.7954, 0.933], ["Ta", 0.5568, 0.4939, 0.9204], ["O", 0.0232, 0.7515, 0.8652], ["O", 0.4224, 0.9253, 0.9101], ["O", 0.9632, 0.9575, 0.853], ["O", 0.6652, 0.0419, 0.6345], ["O", 0.0933, 0.3763, 0.7231], ["Ta", 0.0548, 0.5183, 0.7125], ["O", 0.1439, 0.0767, 0.7486], ["O", 0.3011, 0.6477, 0.9254], ["O", 0.6923, 0.9414, 0.9016], ["O", 0.4959, 0.4781, 0.9581], ["N", 0.9593, 0.962, 0.793], ["Ta", 0.1622, 0.7196, 0.782], ["O", 0.1943, 0.1885, 0.905], ["O", 0.3935, 0.17, 0.7893], ["O", 0.4026, 0.7323, 0.7245], ["O", 0.399, 0.9988, 0.7345], ["Si", 0.8929, 0.6911, 0.7212], ["Ta", 0.4078, 0.6805, 0.6844], ["Ta", 0.6762, 0.6165, 0.6665], ["O", 0.9454, 0.1617, 0.9085], ["Si", 0.4682, 0.5098, 0.7682], ["O", 0.7081, 0.4079, 0.9593], ["Ta", 0.5107, 0.8203, 0.7579], ["Si", 0.0029, 0.1168, 0.6635], ["O", 0.7103, 0.7475, 0.8665], ["Ta", 0.8304, 0.9924, 0.9381], ["Si", 0.0922, 0.2365, 0.8904]]}, "definitions": "The barrier for holes is the channel's valence edge less the insulator's, and that for electrons is the insulator's conduction edge less the channel's. By our own rule, the glass's valence edge passes over one filled level for every 20 anions, which in oxides usually puts it 0.2 to 0.7 eV under the highest, and with nitrogen can put it further. Its conduction edge passes over up to as many empty levels that are spread over fewer than ten atoms.", "run_times": ["r²SCAN and HSE06 on the channel's crystal (4 atoms): 11 s on 16 vCPUs (Intel Xeon).", "melt, quench and vibrations of the glass with PET-MAD, 6 runs (107 atoms): 1,890 to 1,976 s each on 4 vCPUs (AMD EPYC).", "r²SCAN relaxation of the glass in the DFT code, 6 runs (107 atoms): 198 to 569 s each on 16 vCPUs (Intel Xeon).", "levels of the glass in the DFT code, once with HSE06 and twice with dielectric-dependent PBE0, 6 runs (107 atoms): 287 to 673 s each on 16 vCPUs (Intel Xeon).", "melt and quench of the insulator on the channel with PET-MAD, 10 runs (283 atoms): 1,094 to 1,608 s each on 16 vCPUs (AMD EPYC).", "r²SCAN relaxation of the stack in the DFT code, 10 runs (373 atoms): 420 to 761 s each on 16 vCPUs (Intel Xeon)."]}